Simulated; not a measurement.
{"formula": "CdZn3Te4", "space_group": "P-43m", "property": "point defect", "of": {"defect": "Zn on Cd's site"}, "method": {"name": "r²SCAN+rVV10 supercell at one k-point, searched from several starting structures in PBEsol, corrected for its size, and set against HSE06's band edges", "program": "VASP 6.6.1, with our DFT code for the band edges and the permittivity, and pydefect 0.10.1 for the correction", "known_error": "This sort of defect wasn't checked systematically, but donors' levels deeper than 0.1 eV were 0.4 eV from measured ones on average, and anion vacancies' 0.6 eV; formation energies were 0.5 eV off for Schottky and Frenkel pairs, nearly all in halides, and a like calculation of neutral oxygen vacancies was 0.8 eV off."}, "notes": ["Charges from +2 to −2 were calculated, in a supercell of 48 atoms whose images lie 10.7 Å apart. There, at one mean-value k-point, away from Γ, VASP relaxed 14 defect structures with PBEsol, and then, with r²SCAN+rVV10, the best at each charge that the defect held. A relaxation stops, often at its first step in the second functional, once it is predicted to gain under 4 meV more in the first or 8 meV in the second, and that gain is counted. One that runs out of steps may have up to 50 meV left. The size correction (after Kumagai and Oba) uses a static permittivity of 10.5.", "An electron that might trap itself beside it wasn't sought. Only the nearest neighbours are listed, so longer bonds may be left out.", "The remaining notes are on the crystal's structure and ground state.", "The gap in r²SCAN+rVV10 is typically 20 to 30% too narrow, by our tests.", "With spin–orbit coupling a gap in r²SCAN+rVV10 is usually too narrow, so it needn't be nearer the real one than the gap without."], "caution": "Some of these results are doubtful; see the notes after them.", "values": {"host_band_gap_eV": 2.04, "stable_charges": [0], "transition_levels": [], "formation_energy_with_fermi_level_at_valence_band_top_eV": {"0": -0.08}, "formation_energy_with_fermi_level_in_mid_gap_eV": -0.08, "growth_for_these_energies": {"favours_the_defect": "most", "chemical_potentials_from_elements_at_0_K_eV": {"Zn": -0.04, "Cd": 0.0}, "in_equilibrium_with": ["the phases into which the crystal would decompose, in its place", "solid ZnTe from the Materials Project"]}}, "structure": {"cell": {"a": 6.192}, "sites": [["Cd", "1a", 0, 0, 0], ["Zn", "3c", 0, 0.5, 0.5], ["Te", "4e", 0.2598, 0.2598, 0.2598]], "relaxed_in": "r²SCAN+rVV10", "starting_structure": "an ordered model of a disordered alloy, made by putting other elements into a structure from the Materials Project or the Crystallography Open Database and relaxing it with the learned potential PET-OMat"}, "ground_state": {"method": "r²SCAN+rVV10", "program": "our DFT code", "energy_above_hull_meV_per_atom": 11, "magnetic_order": "none"}, "notes_on_the_results": {"notes": ["Aligned by the mean electrostatic potential, HSE06's valence-band top lies 0.25 eV below r²SCAN+rVV10's, and its conduction-band bottom 0.23 eV above r²SCAN+rVV10's, whose gap is 1.57 eV with the supercell's settings. These values leave out spin–orbit coupling, which narrows the ground state's gap by 0.27 eV. Unless it is said below, a deep level stays put while those edges move, so its depth changes by that edge's shift.", "The defect is neutral at every Fermi level, with no level in the gap.", "At a charge of 0, it has 4 Te at 2.65 Å, where Cd had 4 Te at 2.79 Å.", "These energies put the crystal 11 meV per atom above its competing phases of other formulas, which is within the functional's error, so it is taken as level with them, which narrows the chemical potentials' range or fixes them.", "With the Fermi level at the valence-band top, the formation energy is 1.33 eV at a charge of +2. By these runs that charge is never stable, and in a larger cell the defect may not keep it.", "When neutral it costs about nothing, so it mixes freely with the host."]}, "run_times": {"this_property": ["Our DFT code, r²SCAN single point, 2 runs (8 atoms): 6 s (54 k-points) and 10 s (256 k-points) on 4 vCPUs (AMD EPYC).", "Our DFT code, r²SCAN single point with band energies, 3 runs (8 atoms): from 6 s (5×5×5 k-mesh, bands at 4 k-points) to 10 s (54 k-points, bands at 19 k-points) on 4 vCPUs (AMD EPYC), summing to 25 s.", "Our DFT code, HSE06 single point with band energies (8 atoms, 54 k-points, bands at 1 k-point): 18 s on 16 vCPUs (AMD EPYC).", "Our DFT code, r²SCAN DFPT Γ-point phonons, permittivity and Born charges with their ground state (8 atoms, 54 k-points, 6×6×6 k-mesh for the density and further k-points of its own for the field's response): 75 s on 4 vCPUs (AMD EPYC).", "pydefect, finite-size charge corrections, 13 runs: 2 s each on 4 vCPUs (AMD EPYC), summing to 26 s.", "Its runs, timed or not, include those on the perfect crystal, and any on an element, but not those behind its hull of competing phases."]}}